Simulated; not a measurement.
{"material": "amorphous Hf₅₃Lu₃₀Y₁₇ oxide", "family": "amorphous high-κ oxides", "design": {"base": "Hf", "second": "Lu", "second_percent": 30, "third": "Y", "third_percent": 17, "fourth": null, "fourth_percent": 0, "nitrogen": 0}, "nominal_atomic_percent": {"Hf": 19.17, "Lu": 10.85, "O": 63.83, "Y": 6.15}, "method": "One cell of this glass, which learned potentials quenched from the melt and DFT then relaxed. One cell's values scatter about the glass's. Springs kept the hot anions from pairing. So fast a quench leaves more disorder than a real glass has, and the composition may really crystallise or unmix. VASP then calculated the cells in r²SCAN+rVV10 at one k-point, without spin. A cell counts as relaxed if no force is over 0.15 eV/Å. A learned potential proposes how the ions follow a strain or a field, and directions in which it slides are pinned. That can leave one cell's modulus a fifth too high. The moduli are Voigt's averages, an upper bound. Neighbours are counted within 1.32 times the cation's usual distance to its three nearest anions, and their means are over the cations. The mean bond length averages each kind of bond's median. The formation energy is from the elements' crystals and molecules, whose runs had their own cutoff and k-meshes, with no correction. The electrons' responses are plain r²SCAN's. The spectrum is of independent electrons on a finer mesh, with the empty bands raised by HSE06's shift. Tauc's line is fitted where α is 30,000 to 200,000 per cm, and no gap is given where it ends well below the cells' lowest transitions. The index is at 633 nm, from ε∞ in a finite field, with that spectrum's dispersion.", "check_against_measurements": {"summary": "Against measurements on dense films and bulk glasses of oxides and oxynitrides, this method's mean error, and its root-mean-square error in a change, were: density 1% low and 5% (45 cases); Young's modulus 18% low and 21% (29 cases); index 1% high and 3% (34 cases); dielectric constant κ 3% low and 37% (76 cases); Tauc gap 13% low and 23% (31 cases, and 1 with no value). Over amorphous materials of all sorts, they were 1% high and 2% for 50 bond lengths, and 1% high and 13% for 53 coordination numbers. No formation energy or thermal conductivity was compared.", "properties": {"density": {"bar": "met", "least_change_taken_as_resolved": "12%"}, "Young's modulus": {"bar": "missed, with an error in a change of 21% (23% among films), against a bar of 11% and 64% for predicting no change", "least_change_taken_as_resolved": "26%"}, "refractive index": {"bar": "missed, with an error in a change of 4.1% among films, against a bar of 3.5% and 19% for predicting no change", "least_change_taken_as_resolved": "7%"}, "dielectric constant κ": {"bar": "missed, with an error in a change of 37% (45% among films), against a bar of 15% and 90% for predicting no change", "least_change_taken_as_resolved": "57%"}, "Tauc gap": {"bar": "missed, with an error in a change of 23%, against a bar of 9% and 39% for predicting no change", "least_change_taken_as_resolved": "26%"}, "mean bond length": {"bar": "missed, with an error in a change of 2.7% among films, against a bar of 2% and 22% for predicting no change", "least_change_taken_as_resolved": "4%"}, "mean coordination number": {"bar": "missed, with an error in a change of 13% (15% among films), against a bar of 10% and 69% for predicting no change", "least_change_taken_as_resolved": "17%"}}}, "atoms_in_the_cell": {"Hf": 19, "Lu": 11, "O": 65, "Y": 7}, "density_g_per_cm3": 8.431, "youngs_modulus_gpa": 143.241, "mean_coordination": 6.216, "mean_bond_length_angstrom": 2.168, "formation_energy_ev_per_atom": -3.769, "static_dielectric_constant": 15.891, "refractive_index": 2.016, "tauc_gap_ev": 5.537, "bulk_modulus_gpa": 125.309, "shear_modulus_gpa": 54.694, "electronic_dielectric_constant": 3.951, "hse06_gap_between_levels_at_gamma_ev": 5.37, "failures": [], "structure_from_the_learned_potential": {"cubic_cell_side_angstrom": 11.088, "positions_angstrom": {"Hf": [[4.114, 7.006, 2.154], [5.793, 0.461, 5.623], [7.931, 7.447, 1.954], [4.907, 5.273, 5.368], [7.867, 5.805, 6.955], [7.553, 3.504, 10.179], [0.601, 2.28, 3.166], [1.633, 5.608, 3.593], [10.684, 7.636, 4.897], [1.797, 2.564, 8.623], [3.241, 8.68, 9.736], [8.255, 9.439, 10.738], [7.647, 0.895, 1.561], [3.67, 8.835, 6.558], [0.578, 7.61, 0.999], [10.135, 4.832, 1.738], [3.094, 2.197, 5.41], [8.748, 1.075, 4.587], [1.991, 9.692, 3.573]], "Lu": [[4.82, 3.538, 8.283], [8.123, 2.031, 7.454], [5.18, 2.548, 2.42], [0.127, 8.297, 8.57], [10.71, 4.143, 5.742], [2.599, 4.438, 0.355], [5.502, 6.447, 10.376], [2.565, 1.048, 0.13], [6.849, 8.293, 4.781], [9.902, 9.851, 2.469], [2.356, 5.95, 7.624]], "O": [[7.55, 2.203, 3.103], [9.331, 3.622, 0.365], [3.656, 9.053, 2.666], [9.214, 2.618, 9.172], [10.013, 3.801, 3.514], [6.559, 2.302, 8.861], [3.916, 6.892, 6.212], [9.634, 8.276, 0.926], [7.695, 10.441, 4.845], [5.871, 4.502, 9.904], [6.816, 0.049, 7.442], [4.588, 1.501, 6.867], [1.818, 0.861, 4.025], [10.549, 8.821, 6.581], [5.732, 0.527, 2.045], [1.331, 8.422, 10.41], [7.181, 1.941, 5.508], [5.224, 9.559, 5.431], [9.487, 0.788, 2.72], [6.805, 2.437, 0.587], [1.76, 3.539, 4.403], [7.669, 9.752, 1.791], [1.034, 4.153, 2.061], [3.773, 10.469, 10.782], [0.385, 6.319, 8.394], [2.405, 9.968, 5.586], [1.067, 0.882, 9.558], [3.894, 6.879, 9.088], [8.34, 5.258, 8.875], [7.458, 7.821, 6.825], [2.912, 4.376, 9.04], [0.793, 1.346, 1.4], [8.617, 3.891, 6.271], [6.031, 4.871, 7.068], [3.441, 2.695, 1.204], [1.87, 1.531, 6.836], [4.572, 5.465, 0.971], [0.92, 5.881, 5.467], [4.362, 9.618, 8.262], [9.503, 6.174, 5.714], [0.851, 9.434, 1.869], [7.17, 7.668, 0.049], [2.187, 6.485, 1.589], [2.134, 8.347, 7.873], [0.469, 3.756, 7.638], [3.571, 4.015, 6.364], [4.536, 1.402, 4.266], [3.623, 5.855, 3.747], [10.9, 6.509, 2.836], [10.981, 9.828, 4.28], [0.95, 3.352, 10.378], [8.882, 8.121, 3.696], [6.582, 10.452, 10.489], [10.871, 5.937, 0.151], [6.776, 6.097, 4.964], [9.122, 0.101, 0.22], [9.445, 0.525, 6.623], [10.635, 1.863, 4.931], [5.534, 3.987, 3.957], [1.568, 7.796, 4.095], [9.292, 9.194, 9.091], [8.216, 5.508, 2.199], [4.308, 7.987, 0.292], [6.051, 7.701, 2.702], [3.62, 1.907, 9.44]], "Y": [[10.462, 4.714, 9.383], [5.246, 0.391, 9.042], [7.728, 4.205, 4.079], [10.518, 1.672, 10.762], [0.483, 0.06, 6.002], [8.459, 9.718, 7.155], [5.339, 9.728, 1.233]]}}, "structure_relaxed_by_dft": {"cubic_cell_side_angstrom": 11.118, "positions_angstrom": {"Hf": [[4.129, 7.032, 2.157], [5.814, 0.486, 5.628], [7.95, 7.464, 1.963], [4.922, 5.309, 5.384], [7.883, 5.824, 6.965], [7.574, 3.503, 10.205], [0.602, 2.298, 3.187], [1.652, 5.633, 3.614], [10.704, 7.656, 4.899], [1.794, 2.552, 8.655], [3.241, 8.7, 9.76], [8.281, 9.45, 10.775], [7.661, 0.881, 1.576], [3.681, 8.86, 6.582], [0.577, 7.623, 1.014], [10.169, 4.842, 1.756], [3.095, 2.213, 5.424], [8.783, 1.08, 4.596], [1.995, 9.721, 3.58]], "Lu": [[4.835, 3.526, 8.293], [8.154, 2.032, 7.472], [5.212, 2.567, 2.417], [0.133, 8.33, 8.592], [10.742, 4.166, 5.761], [2.59, 4.471, 0.349], [5.514, 6.463, 10.378], [2.578, 1.051, 0.141], [6.865, 8.346, 4.782], [9.937, 9.886, 2.467], [2.337, 5.918, 7.618]], "O": [[7.565, 2.209, 3.105], [9.355, 3.655, 0.358], [3.655, 9.07, 2.671], [9.253, 2.628, 9.199], [10.043, 3.806, 3.53], [6.583, 2.292, 8.89], [3.926, 6.918, 6.234], [9.659, 8.278, 0.929], [7.716, 10.484, 4.849], [5.889, 4.494, 9.935], [6.837, 0.06, 7.442], [4.602, 1.514, 6.878], [1.828, 0.87, 4.046], [10.569, 8.844, 6.586], [5.737, 0.521, 2.044], [1.334, 8.42, 10.454], [7.212, 1.964, 5.505], [5.24, 9.608, 5.467], [9.515, 0.806, 2.727], [6.84, 2.424, 0.587], [1.758, 3.557, 4.427], [7.689, 9.766, 1.793], [1.036, 4.168, 2.078], [3.781, 10.482, 10.806], [0.38, 6.336, 8.432], [2.413, 9.987, 5.59], [1.051, 0.878, 9.599], [3.858, 6.879, 9.113], [8.355, 5.279, 8.89], [7.499, 7.846, 6.83], [2.913, 4.36, 9.063], [0.786, 1.366, 1.416], [8.632, 3.912, 6.302], [6.044, 4.902, 7.09], [3.445, 2.718, 1.207], [1.877, 1.542, 6.851], [4.581, 5.487, 0.965], [0.938, 5.912, 5.492], [4.397, 9.614, 8.296], [9.541, 6.181, 5.724], [0.858, 9.457, 1.869], [7.189, 7.684, 0.063], [2.194, 6.511, 1.618], [2.135, 8.425, 7.896], [0.491, 3.785, 7.664], [3.586, 4.036, 6.365], [4.555, 1.43, 4.275], [3.639, 5.896, 3.768], [10.937, 6.524, 2.856], [11.019, 9.864, 4.288], [0.95, 3.346, 10.406], [8.906, 8.154, 3.705], [6.6, 10.452, 10.511], [10.94, 5.93, 0.169], [6.8, 6.121, 4.982], [9.144, 0.088, 0.243], [9.476, 0.521, 6.629], [10.67, 1.867, 4.952], [5.549, 4.022, 3.966], [1.559, 7.826, 4.099], [9.312, 9.234, 9.115], [8.261, 5.533, 2.224], [4.319, 8.004, 0.285], [6.063, 7.725, 2.711], [3.618, 1.888, 9.454]], "Y": [[10.484, 4.725, 9.422], [5.269, 0.368, 9.059], [7.746, 4.218, 4.095], [10.539, 1.674, 10.813], [0.495, 0.047, 6.017], [8.483, 9.75, 7.173], [5.355, 9.74, 1.235]]}}, "run_times": ["melt and quench on the learned potential PET-MAD-S 1.6 (with VASP's single points, to correct its pressure), 6 runs (97 to 102 atoms): 6,865 to 13,075 s each on 4 vCPUs (AMD EPYC).", "r²SCAN+rVV10 relaxation in VASP, 6 runs (97 to 102 atoms): 1,519 to 4,811 s each on 16 vCPUs (AMD EPYC, Intel Xeon).", "r²SCAN response to a field in VASP, 4 runs (97 to 102 atoms): 1,774 to 4,717 s each on 16 vCPUs (AMD EPYC, Intel Xeon).", "r²SCAN+rVV10 force constants in VASP, 4 runs (97 to 102 atoms): 1,104 to 1,655 s each on 16 vCPUs (AMD EPYC, Intel Xeon).", "r²SCAN+rVV10 elastic constants in VASP, 6 runs (97 to 102 atoms): 1,564 to 3,390 s each on 16 vCPUs (AMD EPYC, Intel Xeon).", "HSE06 levels in VASP, 4 runs (97 to 102 atoms): 650 to 951 s each on 16 vCPUs (AMD EPYC).", "r²SCAN optical spectrum in VASP, 4 runs (97 to 102 atoms): 1,102 to 2,436 s each on 16 vCPUs (AMD EPYC, Intel Xeon)."]}